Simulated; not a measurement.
{"formula": "LuScO3", "space_group": "P6_3/mmc", "property": "electric field gradients and quadrupole couplings", "method": {"name": "r²SCAN", "program": "dft", "known_error": "In our tests on 74 crystals, 83 quadrupole couplings of various elements lay typically 10% from the measured ones, and within 25% four times in five, though small ones can be far off."}, "notes": ["The gradients are for atoms at rest. Vzz is the tensor's principal value of largest size. A coupling is the size of eQVzz/h, for the isotope's tabulated quadrupole moment Q (Stone, IAEA, INDC(NDS)-0833, 2021). A site's number counts its element's sites in the structure's order.", "Spin–orbit coupling is left out, which can move the gradients at and beside Lu. In our tests it moved some heavy elements' by next to nothing, and Bi's in Bi₂Se₃ by over half.", "The remaining notes are on the crystal's structure and ground state.", "The gap in r²SCAN is typically 20 to 30% too narrow, by our tests."], "caution": "The crystal's structure or ground state is in some doubt; see the notes after the results.", "values": {"sites": {"Lu": {"Vzz_1e21_V_per_m2": 28.1, "asymmetry": 0.0, "isotope": "175Lu", "quadrupole_coupling_size_MHz": 2373, "highest_NQR_line_MHz": 508}, "Sc": {"Vzz_1e21_V_per_m2": -4.61, "asymmetry": 0.0, "Vzz_axis": "along c (towards a neighbouring O)", "isotope": "45Sc", "quadrupole_coupling_size_MHz": 24.5, "highest_NQR_line_MHz": 5.26}, "O1": {"Vzz_1e21_V_per_m2": -2.37, "asymmetry": 0.0, "isotope": "17O", "quadrupole_coupling_size_MHz": 1.47, "highest_NQR_line_MHz": 0.44}, "O2": {"Vzz_1e21_V_per_m2": -1.02, "asymmetry": 0.0, "isotope": "17O", "quadrupole_coupling_size_MHz": 0.634, "highest_NQR_line_MHz": 0.19}}}, "structure": {"cell": {"a": 3.508, "c": 12.288}, "sites": [["Lu", "2a", 0, 0, 0], ["Sc", "2c", "1/3", "2/3", 0.25], ["O", "2b", 0, 0, 0.25], ["O", "4f", "1/3", "2/3", 0.0816]], "relaxed_in": "r²SCAN", "starting_structure": "a calculated one from the Alexandria database"}, "ground_state": {"method": "r²SCAN", "program": "dft", "energy_above_hull_meV_per_atom": 59, "magnetic_order": "none"}, "notes_on_the_results": {"notes": ["The remaining notes are on the crystal's structure and ground state.", "Another structure of this formula, one from the Materials Project in space group Pnma, lies 16 meV per atom below the crystal."]}, "run_times": {"this_property": ["r²SCAN single point with electric field gradients (10 atoms, 363 k-points): 9 s on 4 vCPUs (AMD EPYC)."]}}